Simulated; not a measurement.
{"formula": "C2H5ClCuO4", "space_group": "P2_1/c", "property": "refractive index and optical absorption", "method": {"name": "r²SCAN+rVV10 by independent particles, moved to HSE06's gap, without excitons, local fields, phonons or spin–orbit coupling", "program": "dft", "known_error": "We have no test on magnets, and in our tests on 54 other crystals with direct gaps over 1.2 eV, it missed the refractive index measured below the gap by 3% on average."}, "notes": ["The onsets share the error of HSE06's gap. In our tests on nine magnetic oxides of copper, HSE06's gap was always wider than the measured one, by 1.4 eV on average.", "Coordinates of k are in the reciprocal axes of the conventional cell.", "The remaining notes are on the crystal's structure and ground state.", "r²SCAN binds monovalent Cu in oxides too weakly against divalent Cu and the metal, by about 0.1 eV for each Cu atom in our test against measurement. So it makes Cu₂O unstable against CuO and Cu, though the real one is stable. r²SCAN binds monovalent Cu in halides too weakly against divalent Cu and the metal, by 0.3 to 0.5 eV for each Cu atom in our tests against measurement. So it makes the real CuCl, CuBr and CuI unstable, and halides with less Cu too stable.", "Without a U, the gap in r²SCAN+rVV10 of a compound with moments on an open d shell can be several times too narrow.", "r²SCAN+rVV10 can choose the wrong magnetic order, or give one to a crystal that really has none."], "caution": "Some of these results are doubtful; see the notes after them.", "structure": {"cell": {"a": 7.591, "b": 9.827, "c": 7.406, "beta": 110.13}, "sites": [["Cu", "4e", 0.2141, 0.1459, 0.3521], ["H", "4e", 0.019, 0.5617, 0.7133], ["H", "4e", 0.0937, 0.5228, 0.1837], ["H", "4e", 0.2923, 0.7017, -0.0135], ["H", "4e", 0.3708, 0.7712, 0.2201], ["H", "4e", 0.3998, 0.1406, 0.8475], ["C", "4e", 0.4123, 0.7083, 0.1205], ["C", "4e", 0.461, 0.5664, 0.1997], ["O", "4e", 0.0343, 0.0015, 0.3204], ["O", "4e", 0.3397, 0.0012, 0.7406], ["O", "4e", 0.3782, 0.0198, 0.2834], ["O", "4e", 0.4314, 0.2317, 0.9158], ["Cl", "4e", 0.056, 0.2177, 0.9852]], "relaxed_in": "r²SCAN+rVV10", "starting_structure": "a measured one from the Crystallography Open Database"}, "values": {"refractive_index_at_long_wavelengths": 1.65, "electronic_permittivity": 2.71, "refractive_index_at_589_nm": 1.67, "refractive_index_at_589_nm_by_polarisation": {"at 34° from c": 1.58, "along b": 1.66, "at 14° from a": 1.76}, "birefringence_at_long_wavelengths": 0.164, "birefringence_at_589_nm": 0.179, "abbe_number": 38, "onset_of_direct_absorption_at_1_per_μm_eV": 3.98, "onset_above_band_gap_eV": 0.08, "onset_of_direct_absorption_at_10_per_μm_eV": 4.84, "direct_absorption_at_589_nm_per_μm": 0, "efficiency_of_an_ideal_solar_cell_0.5_μm_thick_by_direct_absorption_percent": 0.0}, "ground_state": {"method": "r²SCAN+rVV10", "program": "dft", "energy_above_hull_meV_per_atom": 98, "magnetic_order": "ferromagnetic", "kind_of_order_is_decided_in_this_method": false}, "notes_on_the_results": {"notes": ["Every transition is moved up by 2.36 eV, which makes the least direct gap 3.94 eV, as in HSE06. The band gap in HSE06 is 3.90 eV, and without a phonon or the flip of a spin nothing is absorbed between the two.", "The transition across r²SCAN+rVV10's least direct gap, at the zone-boundary point k = (0.5, 0, 0), is weak: its Kane energy 2|p|²/m is 0.02 eV, as a mean over polarisations. That is summed over the 2 transitions within about 0.03 eV of the lowest. The first transition at that point whose mean Kane energy is 1 eV or more lies 2.01 eV higher.", "The polarisations' onsets lie close together: their spread, from where one reaches 1 per μm to where all do, is 0.05 eV.", "Up to 11 eV, the mean ε₂, smoothed by 0.1 eV, has peaks of 0.44 at 4.1 eV, 0.87 at 5.0 eV, 1.2 at 5.9 eV and 0.58 at 6.6 eV.", "The shift exceeds the gap that it corrects, so the strength of the absorption near the edge is uncertain. Where that absorption is strong, the index is uncertain too, even at long wavelengths. In a magnet one shift for all transitions is crude, and those within an ion's own shell, which colour many such crystals, are missing. Local fields would lower the index and the absorption most for light polarised perpendicular to its chains.", "The remaining notes are on the crystal's structure and ground state.", "The magnetic order is undecided, since the lowest states are too close to rank with confidence."]}, "run_times": {"this_property": ["HSE06 single point with band energies (52 atoms, 20 k-points, bands at 7 k-points, spin-polarised): 85 s on 16 vCPUs (AMD EPYC).", "r²SCAN+rVV10 single point with independent-particle optics (52 atoms, 72 k-points, 36-point k-mesh for the optics, 254 bands, k·p interpolation between the k-points, spin-polarised): 91 s on 16 vCPUs (AMD EPYC).", "r²SCAN+rVV10 single point with independent-particle optics (52 atoms, 72 k-points, 1 k-point for the optics, 68 empty bands, spin-polarised): 97 s on 16 vCPUs (AMD EPYC).", "Together these used 73 vCPU-minutes."]}}